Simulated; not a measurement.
{"property": "capture of carriers at a defect's level", "host": "Hf₀.₅Zr₀.₅O₂ in hafnia's polar orthorhombic form, with Hf and Zr in alternate (001) planes", "formula": "HfZrO4", "space_group": "Pc", "defect": "Mn on a site of Hf", "symbol": "Mn_Hf", "level": "(-1/-2)", "series": ["Capture at the levels of Mn_Hf in Hf₀.₅Zr₀.₅O₂ in hafnia's polar orthorhombic form, with Hf and Zr in alternate (001) planes", "Capture at the (-1/-2) level of Mn_Hf in Hf₀.₅Zr₀.₅O₂ in hafnia's polar orthorhombic form, with Hf and Zr in alternate (001) planes, alone and with a neighbouring defect", "Capture at the (-1/-2) level of defects on a site of Hf in Hf₀.₅Zr₀.₅O₂ in hafnia's polar orthorhombic form, with Hf and Zr in alternate (001) planes", "Capture at the (-1/-2) level of Mn on a cation's site, in several hosts"], "method": "Every value is calculated by DFT, and not measured, in our plane-wave PAW DFT code. Each is under its method's name: the screened hybrid HSE06; DD-r²SCAN, which is r²SCAN with a share of 1/ε∞ = 0.205 of unscreened exact exchange; the middle-range hybrid HISS; or plain r²SCAN, whose gap is too narrow. The cell has 144 sites, on r²SCAN's lattice, with one mean-value k-point and smooth cutoffs centred on 510 eV (HSE06 and HISS) and 540 eV (DD-r²SCAN and r²SCAN). Each charge's start came from a search of many sites, shapes and spins in r²SCAN and HSE06. HSE06 relaxed those starts. To find two states that a downhill path joins, one charge's structure is then given the other charge and relaxed. Each method relaxed both states at those spins, and followed each along the line through the minima, with closed shells kept unpolarised. Lower electronic states were searched for at both minima's structures, and not at the other points. The points take a looser SCF tolerance than the default, which moved a test's energy by under 0.2 meV. Where the carrier leaves its orbital on the defect, the difference of the two curves is extended as a straight line. Levels have Kumagai and Oba's correction (Phys. Rev. B 89, 195205), and count from that method's own band edges. The ions beyond the cell are added, as a second vibration that a point charge displaces, to the relaxation energies, Huang–Rhys factors, light, barriers and cross-sections. Cross-sections follow Alkauskas, Yan and Van de Walle (Phys. Rev. B 90, 075202), on each method's anharmonic curves. All take HSE06's electron–phonon coupling with the bands within 26 meV of the edge, uncorrected for the cell's charge, and a point charge's Sommerfeld factor at HSE06's harmonic mean mass. That analysis is by our own code. There is no spin–orbit coupling, dispersion term, vibrational entropy or narrowing of the gap by vibrations.", "lab_check": {"result": "This kind missed most of the marks that were set before it was compared with measurements. Only its levels passed. The figures are HSE06's, mostly for Si, Ge and GaN, and no gate oxide or silicon nitride was checked.", "levels": "Passed in HSE06 and DD-r²SCAN, and missed in the other two. 55 of 57 were found, and missed by 0.13 eV on average (10% of the gap), and by up to 0.67. DD-r²SCAN's missed by 0.13, HISS's by 0.18 and r²SCAN's by 0.28. Differences within a host missed by 0.14 eV, which is 90% of their mean size, though those over 0.2 eV had the right sign in 93% of pairs. The only three in oxides (Ga₂O₃ and ZnO) were all about 0.4 eV too shallow (34 to 71% of their depth). HSE06's gaps of GaN and AlN are 8% too narrow, and the other hybrids' 5 to 16% too wide. Oxides' gaps may be further off.", "relaxation_energies": "Missed. 20 were too large by 0.17 eV on average (53% of the measured mean), as an offset and not a factor, and the other hybrids' were larger still. In GaN about 0.07 eV of that comes from how the measured ones are defined. Changes within a host were good to 28%, and those over 0.1 eV had the right sign in 96% of pairs. Ten phonon energies were 37% too low, largely as they leave out the ions beyond the cell.", "light": "Missed. All 16 energies were too low, by 0.45 eV on average (17%; DD-r²SCAN's missed by 12% and HISS's by 11%) and by up to 1.3 in ZnO, though changes over 0.2 eV within a host all had the right sign. Ten widths in GaN were within 11% on average, but their order was unreliable.", "cross_sections": "Missed badly. 30 of 44 got a value. The 16 that release under three times their relaxation energy were off by a median factor of 10, and by up to 10⁵. The other 14 were off by a median factor of about 6,000, and by up to 10¹⁰ or more, nearly all too low, as were all 7 at attractive centres.", "barriers": "Missed. The cross-sections' own had a value for only 11, which missed by 0.02 eV on average, or as much as their size. Of the 16 classical barriers on the curves, 8 were under 0.1 eV, and the rest were 0.12 to 2.3 eV. So a high barrier or a small cross-section here doesn't show that the real capture is slow."}, "known_error": "A random sample, of 69 levels of 25 defects, was repeated in HSE06 in a cell about twice as large, at one k-point. In gaps over 2 eV the levels moved by 0.3% of the gap on average, the relaxation energies by 1.5% of their mean and the barriers by 5% of theirs. In narrower gaps those were 1.3%, 7% and 27%, the last mostly in a few cases. Cross-sections typically moved under twofold, but at worst by over 10⁵ (in Ge). By the later, fuller set of those repeats, about one in nine distances between the minima, and one in seven Huang–Rhys factors, moved by 10% or more. Searching 26 crossings in all coordinates changed their barriers by about 20% of their mean, and lowered 5 by over 0.1 eV. In a small cell, VASP's HSE06 repeated 172 sums of the two relaxation energies to 0.3% of their mean in the wider gaps, and to 0.5% in the narrower. In one more it ended in another electronic state, and was 55% higher. A barrier that rests on an extended curve is rough. Searching 47 defects again, with three times the random moves, found a state that was over 0.1 eV lower at 5 of their 154 stable charges (3%), all in oxides.", "definitions": "Q is the mass-weighted distance along the straight line from the higher charge's minimum (x = 0) to the lower's (x = 1). A charge's relaxation energy is its energy at the other's structure above its own minimum. Its phonon energy is from the cell's curvature along Q about that minimum, and its Huang–Rhys factor counts the phonons in its relaxation. A barrier on the curves is the least classical energy at which the two states meet, with the carrier at its band's edge. Tunnelling or a crossing off the line can make a real activation energy far lower, and a repulsive centre's field adds to it. Marcus's is (released − λ)²/4λ, for the mean relaxation energy λ, where the two are within twofold. A capture is inverted if it releases more than the final charge's relaxation energy. Light's energies are vertical ones, between the level and that band's edge. They're given where they lie in the gap and both charges keep the carrier on the defect, and don't show that it glows. A width is at half height, for a Gaussian. It takes one vibration along the line for all those in the cell, and so is narrower than they would give wherever soft and stiff ones both take part. A cross-section is for direct capture by many phonons alone, into one final structure, and is the coefficient over √(3kT/m), with the density-of-states mass. It leaves out capture through excited or hydrogen-like states, other vibrations, Auger capture and light, so a real one can be far larger. The carrier is taken to be in its band, though many oxides trap holes by themselves. A host's atom between the sites, with an empty site beside it, has sometimes just swung aside by about 1 Å, with its bonds whole. A small v is a vacancy.", "notes_with_values_in_HSE06_unless_they_name_another_method": ["In this host HSE06 traps a hole with no defect, about 0.35 eV from its band's edge. So a defect binds one only by as much as its level is deeper than that."], "band_gap_eV": {"HSE06": 5.62, "DD-r²SCAN": 6.33, "HISS": 6.49, "r²SCAN": 4.47}, "level_above_valence_band_eV": {"HSE06": 2.71, "DD-r²SCAN": 2.98, "HISS": 3.07, "r²SCAN": 2.35}, "distance_between_the_minima_u½Å": {"HSE06": 2.79, "DD-r²SCAN": 2.77, "HISS": 2.84, "r²SCAN": 2.65}, "longest_move_of_an_atom_Å": {"HSE06": 0.21, "DD-r²SCAN": 0.21, "HISS": 0.22, "r²SCAN": 0.19}, "part_of_each_relaxation_energy_from_ions_beyond_the_cell_eV": 0.29, "states": [{"charge": -1, "net_spin_μB": 4, "structure_in_HSE06": "One Mn lies on a 7-fold site of Hf, with 6 O at 1.93 to 2.44 Å.", "relaxation_energy_eV": {"HSE06": 1.39, "DD-r²SCAN": 1.41, "HISS": 1.55, "r²SCAN": 1.22}, "phonon_energy_meV": {"HSE06": 39, "DD-r²SCAN": 39, "HISS": 41, "r²SCAN": 37}, "Huang_Rhys_factor": {"HSE06": 32.0, "DD-r²SCAN": 32.0, "HISS": 34.0, "r²SCAN": 29.0}}, {"charge": -2, "net_spin_μB": 5, "structure_in_HSE06": "One Mn lies on a 7-fold site of Hf, with 7 O at 2.09 to 2.48 Å.", "relaxation_energy_eV": {"HSE06": 1.54, "DD-r²SCAN": 1.57, "HISS": 1.71, "r²SCAN": 1.3}, "phonon_energy_meV": {"HSE06": 35, "DD-r²SCAN": 35, "HISS": 36, "r²SCAN": 34}, "Huang_Rhys_factor": {"HSE06": 39.0, "DD-r²SCAN": 40.0, "HISS": 43.0, "r²SCAN": 33.0}}], "electron_capture": {"reaction": "Mn_Hf(-1) + e⁻ → Mn_Hf(-2)", "centre": "repulsive", "energy_released_eV": {"HSE06": 2.91, "DD-r²SCAN": 3.36, "HISS": 3.43, "r²SCAN": 2.11}, "barrier_rests_on_an_extended_curve_in": "HSE06 and r²SCAN", "Marcus's_barrier_eV": {"HSE06": 0.36, "DD-r²SCAN": 0.59, "HISS": 0.5, "r²SCAN": 0.14}, "emitted_light_eV": {"HSE06": 1.37, "DD-r²SCAN": 1.79, "HISS": 1.72, "r²SCAN": 0.81}, "its_width_at_0_K_eV": {"HSE06": 0.63, "DD-r²SCAN": 0.64, "HISS": 0.68, "r²SCAN": 0.57}, "absorbed_light_that_frees_the_carrier_eV": {"HSE06": 4.3, "DD-r²SCAN": 4.76, "HISS": 4.98, "r²SCAN": 3.33}, "direct_multiphonon_cross_section_at_300_K_cm²": {"HSE06": 1e-20, "DD-r²SCAN": 9.2e-23, "HISS": 5.9e-22, "r²SCAN": 8e-19}, "its_range_among_the_hybrids_in_decades": 2.0, "in_HSE06": {"coupling_eV_per_u½Å": 0.0097, "coupling_taken_at": "Mn_Hf(-2)", "Sommerfeld_factor_at_300_K": 0.015, "coefficient_at_300_K_cm³_per_s": 8.9e-14, "cross_section_cm²": {"150 K": 6.4e-22, "450 K": 7.5e-20}, "its_activation_energy_near_300_K_eV": 0.12}}, "hole_capture": {"reaction": "Mn_Hf(-2) + h⁺ → Mn_Hf(-1)", "centre": "attractive", "energy_released_eV": {"HSE06": 2.71, "DD-r²SCAN": 2.98, "HISS": 3.07, "r²SCAN": 2.35}, "barrier_rests_on_an_extended_curve_in": "HSE06, DD-r²SCAN, HISS and r²SCAN", "Marcus's_barrier_eV": {"HSE06": 0.27, "DD-r²SCAN": 0.37, "HISS": 0.32, "r²SCAN": 0.24}, "emitted_light_eV": {"HSE06": 1.32, "DD-r²SCAN": 1.57, "HISS": 1.51, "r²SCAN": 1.14}, "its_width_at_0_K_eV": {"HSE06": 0.55, "DD-r²SCAN": 0.55, "HISS": 0.58, "r²SCAN": 0.52}, "absorbed_light_that_frees_the_carrier_eV": {"HSE06": 4.25, "DD-r²SCAN": 4.54, "HISS": 4.77, "r²SCAN": 3.66}, "doubts_on_the_cross_section": "With the coupling at Mn_Hf(-2) instead, HSE06 gives 3.5e-21 cm². An attractive centre often captures much faster through its hydrogen-like states.", "direct_multiphonon_cross_section_at_300_K_cm²": {"HSE06": 4e-18, "DD-r²SCAN": 1.1e-19, "HISS": 6.8e-19, "r²SCAN": 2e-17}, "its_range_among_the_hybrids_in_decades": 1.6, "in_HSE06": {"coupling_eV_per_u½Å": 0.012, "coupling_taken_at": "Mn_Hf(-1)", "Sommerfeld_factor_at_300_K": 18.0, "coefficient_at_300_K_cm³_per_s": 2.9e-11, "cross_section_cm²": {"150 K": 1.4e-18, "450 K": 1.5e-17}, "its_activation_energy_near_300_K_eV": 0.07}}, "agreement_between_methods": {"the_level_lies": {"in the gap's lower half": "HSE06, DD-r²SCAN and HISS", "in the gap's upper half": "r²SCAN"}, "the_lower_barrier_on_the_curves_is": {"the electron's": "HSE06, DD-r²SCAN, HISS and r²SCAN"}, "the_electron's_capture_is": {"inverted": "HSE06, DD-r²SCAN, HISS and r²SCAN"}, "the_hole's_capture_is": {"inverted": "HSE06, DD-r²SCAN, HISS and r²SCAN"}, "range_of_λ_among_the_hybrids_as_percent_of_its_mean": 11}, "atoms_in_HSE06": {"orbital_that_takes_the_carrier": "By Löwdin's projections at x = 0.5 and one k-point, which can make like atoms differ, it has 52% on Mn1 (mostly d), 11% on O1 (mostly p), 10% on O2 (mostly p), 8% on O3 (mostly p) and 7% on O4 (mostly p), and 1% on the half of the atoms that is furthest from the defect.", "bonds_and_near_distances_that_change_most_Å_from_-1_to_-2": ["O4–Mn1 2.072 → 2.333", "O2–Mn1 1.959 → 2.215", "O7–Mn1 2.710 → 2.481", "O1–Mn1 1.929 → 2.088", "Zr1–O1 2.192 → 2.038", "O3–Mn1 2.039 → 2.173"], "columns": "atom | place at x = 0, in Å from the defect's middle | move to x = 1, in Å | moments at x = 0 and 1, in μB | Bader charges likewise", "nearest_atoms": ["Mn1 | 0.00 0.00 0.00 | -0.10 -0.07 -0.11 | 3.75 4.57 | 1.89 1.57", "O1 | -0.97 1.46 -0.82 | -0.08 0.14 -0.12 | 0.02 0.05 | -1.32 -1.36", "O2 | 1.57 0.83 -0.82 | 0.10 0.10 -0.15 | 0.01 0.04 | -1.32 -1.36", "O3 | -1.45 -1.04 0.99 | -0.10 -0.11 0.12 | 0.01 0.04 | -1.34 -1.37", "O4 | 1.12 -1.40 1.03 | 0.06 -0.15 0.12 | 0.00 0.04 | -1.34 -1.37", "O5 | 0.45 0.90 1.87 | 0.00 -0.02 -0.06 | 0.08 0.04 | -1.34 -1.35", "O6 | 1.04 -1.61 -1.51 | -0.01 0.03 0.03 | 0.04 0.04 | -1.37 -1.39", "O7 | -1.81 -1.27 -1.57 | 0.02 0.03 0.05 | 0.01 0.03 | -1.34 -1.36", "Zr1 | -0.42 2.50 -2.67 | -0.02 0.01 0.00 | 0.01 0.01 | 2.74 2.72"]}, "curves_in_HSE06": {"columns": "x | Q in u½Å | the cell's energy in eV above its own minimum, of Mn_Hf(-1) | of Mn_Hf(-2). Brackets mark a point that the curve leaves out, as one charge's electrons are changing their state there or before it, and a dash one that wasn't obtained.", "points": ["-1.17 | -3.28 | 2.635 | –", "-0.90 | -2.51 | 1.431 | (4.426)", "-0.62 | -1.73 | 0.628 | (3.438)", "-0.33 | -0.92 | 0.166 | 2.292", "0.00 | 0.00 | 0.000 | 1.252", "0.25 | 0.70 | 0.081 | 0.685", "0.50 | 1.40 | 0.307 | 0.296", "0.75 | 2.10 | 0.655 | 0.072", "1.00 | 2.79 | 1.104 | 0.000", "1.35 | 3.76 | 1.859 | 0.132", "1.74 | 4.87 | (2.788) | 0.591", "2.15 | 6.02 | – | 1.396", "2.58 | 7.22 | – | 2.603"]}, "repeats": {"HSE06_in_96_sites_at_one_k_point": {"level_above_valence_band_eV": 2.68, "distance_u½Å": 2.74, "relaxation_energies_eV": [1.39, 1.54], "barriers_eV": {"electron": 0.34, "hole": 0.42}, "sum_of_that_cell's_own_two_relaxation_energies_at_those_structures_eV": {"HSE06 in our DFT code": 2.268, "HSE06 in VASP 6.6.1, at 600 eV": 2.261}}}, "host_crystal": {"primitive_cell_Å": ["0.0000 5.0511 0.0000", "-0.0077 0.0000 5.0781", "5.2654 0.0000 -0.0080"], "supercell_matrix": [[-2, 1, -1], [1, -2, -1], [-1, -2, 1]], "nearest_image_Å": 12.5, "means_over_directions_in_r²SCAN": {"optical_permittivity": 4.88, "static_permittivity": 23.6, "mean_longitudinal_optical_phonon_meV": 83}, "masses_of_one_band_and_valley_in_HSE06": {"electron": {"density_of_states": 1.8, "harmonic_mean": 1.8}, "hole": {"density_of_states": 2.5, "harmonic_mean": 1.7}}}, "run_times": ["HSE06 relaxation and search for lower electronic states in our DFT code, 3 runs (144 atoms): 31 to 43 s each on one H200.", "HSE06 in our DFT code: both charges' relaxations, the points of both curves, and the searches for lower electronic states, 2 runs (96 to 144 atoms): 142 to 243 s each on one H200.", "HSE06 relaxation of the perfect supercell, and band edges in the primitive cell, in our DFT code, 2 runs (96 to 144 atoms): 12 to 24 s each on one H200.", "HSE06 electron–phonon couplings with the band edges in our DFT code (144 atoms): 160 s on one H200.", "DD-r²SCAN in our DFT code: both charges' relaxations, the points of both curves, and the searches for lower electronic states (144 atoms): 303 s on one H200.", "DD-r²SCAN relaxation of the perfect supercell, and band edges in the primitive cell, in our DFT code (144 atoms): 24 s on one H200.", "HISS in our DFT code: both charges' relaxations, the points of both curves, and the searches for lower electronic states (144 atoms): 329 s on one H200.", "HISS relaxation of the perfect supercell, and band edges in the primitive cell, in our DFT code (144 atoms): 34 s on one H200.", "r²SCAN in our DFT code: both charges' relaxations, the points of both curves, and the searches for lower electronic states (144 atoms): 1,385 s on 32 vCPUs (Intel Xeon).", "r²SCAN relaxation of the perfect supercell, and band edges in the primitive cell, in our DFT code (144 atoms): 17 s on 32 vCPUs (AMD EPYC)."]}